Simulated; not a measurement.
{"formula": "Tl3HoSb2Se6", "space_group": "C2/m", "property": "Mössbauer parameters", "of": {"nucleus": "121Sb"}, "method": {"name": "r²SCAN+rVV10", "program": "our DFT code", "known_error": "In our tests its isomer shifts missed 16 measured ones by 0.5 mm/s on average, and its quadrupole couplings missed 83 measured ones of various elements, three of them Sb's, by 10% in the median."}, "notes": ["The parameters are for atoms at rest. Velocities are for the γ ray of 37.13 keV. The coupling is eQVzz, for the ground level's tabulated quadrupole moment Q of −543 mb (Stone, IAEA, INDC(NDS)-0833, 2021).", "The isomer shift is against InSb, from the density at the nucleus by a straight line that is fitted to the measured shifts of 16 sites. In our tests that line put InSb itself at +0.47 mm/s, and not at zero. How well it ranks similar crystals hasn't been tested. Any hyperfine field from the 4f moments of Ho is left out.", "Spin–orbit coupling is left out, which can move the gradients at and beside Tl and Sb. In our tests it moved some heavy elements' by next to nothing, and Bi's in Bi₂Se₃ by over half.", "The remaining notes are on the crystal's structure and ground state.", "Ho is calculated as trivalent, with its 4f electrons held in the core, so their moment and levels are left out. Its PAW file is pslibrary's, regenerated with an added f projector that was set by agreement with VASP.", "Without spin–orbit coupling, a narrow gap in r²SCAN+rVV10 of a compound of Sb, Te, Hg or Tl can be too wide as well as too narrow.", "With spin–orbit coupling a gap in r²SCAN+rVV10 is usually too narrow, so it needn't be nearer the real one than the gap without.", "The ground state's values with spin–orbit coupling are our DFT code's without it, plus the changes that VASP finds in r²SCAN, since our DFT code can't add it with our PAW files that hold 4f electrons in the core."], "caution": "The crystal's structure or ground state is in some doubt; see the notes after the results.", "structure": {"cell": {"a": 7.19, "b": 12.454, "c": 7.944, "beta": 107.54}, "sites": [["Tl", "2a", 0, 0, 0], ["Tl", "4g", 0, 0.3343, 0], ["Ho", "2d", 0, 0.5, 0.5], ["Sb", "4h", 0, 0.1666, 0.5], ["Se", "4i", 0.2384, 0, 0.7075], ["Se", "8j", 0.2351, 0.3348, 0.7093]], "relaxed_in": "r²SCAN+rVV10", "starting_structure": "a calculated one from the Alexandria database"}, "values": {"sites": {"Sb": {"isomer_shift_mm_per_s": -7.86, "quadrupole_coupling_mm_per_s": 0.77, "Vzz_1e21_V_per_m2": -1.75, "asymmetry": 0.07, "Vzz_axis": "at 56° to its shortest bond (to Se)"}}}, "ground_state": {"method": "r²SCAN+rVV10", "program": "our DFT code", "energy_above_hull_meV_per_atom": 5, "magnetic_order_without_4f_moments": "none"}, "notes_on_the_results": {"notes": ["By Löwdin's projections, Sb's valence shell holds 1.94 s and 2.37 p electrons, of which the p orbital along the axis of Vzz holds 0.80 electrons, and the two across it 0.79 each on average. These counts move charge from anions to cations, so they compare only between sites with like neighbours, and to about 0.03 electron. In our tests an imbalance of under 0.2 electron followed the gradient poorly. In a few test crystals an s electron was worth about −19 mm/s of shift, and a p electron +1.", "The remaining notes are on the crystal's structure and ground state.", "The ground state's band edges weren't searched for again with spin–orbit coupling, so its gap with that may be too wide."]}, "run_times": {"this_property": ["Our DFT code, r²SCAN+rVV10 single point with electric field gradients (12 atoms, 108 k-points): 7 s on 16 vCPUs (AMD EPYC).", "Our DFT code, r²SCAN+rVV10 single point (12 atoms, 108 k-points): 23 s on 16 vCPUs (Intel Xeon).", "Together these used 8.0 vCPU-minutes."]}}